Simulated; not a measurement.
{"formula": "Cs2Sn2O3", "space_group": "Pnma", "property": "orbital make-up of the electronic states", "method": {"name": "r²SCAN+rVV10, with Löwdin's projections of the states", "program": "our DFT code", "known_error": "In our tests on 61 crystals, our DFT code and VASP agreed within 0.05 eV on a centre and 1 point on a share nine times in ten, but another choice of orbitals often changes a share by 10 to 60% of itself, and typically moves a centre by 0.1 eV, or by 0.3 for an early metal's d and 0.7 for a metal's p."}, "notes": ["Our DFT code projects the states on free atoms' orbitals, made orthogonal by Löwdin's method, and our own script averages over energy, so counts and shares are approximate.", "A shell's centre is the mean energy of the middle 80% of its filled states, over all its element's atoms, and its marks are the means around their 10% and 90% points. Its count includes its share of the bonds, so a formally empty shell has one too.", "What a shell has below the lowest energy that is counted, as in the 2s bands of N, O and F, is left out, so its count can be short.", "Energies are from the valence-band top, and states are counted down to −12 eV, or −17 for Cs 5p and Sn 5s. A shell may have gaps between its marks, so its centre is a mean and needn't be a level. Weight in a distant band can pull a mark far out, and the centre too.", "The shares of the highest filled and the lowest empty state are means over any states that are degenerate with them. Those within 0.3 eV can differ, since a flatter band nearby can outweigh that state.", "The empty d shell of Cs isn't projected on, so the other atoms' shares take in part of that weight.", "These states are calculated without spin–orbit coupling, which would split Cs 5p and Sn 5p.", "The remaining notes are on the crystal's structure and ground state.", "The gap in r²SCAN+rVV10 is typically 20 to 30% too narrow, by our tests."], "caution": "Some of these results are doubtful; see the notes after them.", "structure": {"cell": {"a": 13.623, "b": 6.087, "c": 8.839}, "sites": [["Cs", "4c", 0.0934, 0.25, 0.1662], ["Cs", "4c", 0.3701, 0.25, 0.9693], ["Sn", "4c", 0.1318, 0.25, 0.7221], ["Sn", "4c", 0.303, 0.25, 0.4226], ["O", "4c", 0.1587, 0.25, 0.4944], ["O", "8d", 0.2264, 0.5026, 0.7691]], "relaxed_in": "r²SCAN+rVV10", "starting_structure": "a measured one from the Crystallography Open Database"}, "values": {"filled_shells": {"Cs 5p": {"electrons_per_atom": 5.9, "centre_eV": -8.26, "lower_mark_eV": -8.7, "upper_mark_eV": -7.6}, "Sn 5s": {"electrons_per_atom": 1.3, "centre_eV": -4.37, "lower_mark_eV": -7.1, "upper_mark_eV": -0.3}, "Sn 5p": {"electrons_per_atom": 1.5, "centre_eV": -2.32, "lower_mark_eV": -5.2, "upper_mark_eV": -0.3}, "O 2p": {"electrons_per_atom": 5.1, "centre_eV": -2.6, "lower_mark_eV": -5.5, "upper_mark_eV": -0.9}}, "shares_within_0.3_eV_of_the_valence_band_top_percent": {"O 2p": 47, "Sn 5p": 25, "Sn 5s": 21, "the rest": 7}, "shares_within_0.3_eV_of_the_conduction_band_bottom_percent": {"Sn 5p": 38, "O 2p": 13, "Sn 5s": 1, "the rest": 48}, "shares_of_the_highest_filled_state_percent": {"O 2p": 51, "Sn 5s": 21, "Sn 5p": 21, "the rest": 6}, "shares_of_the_lowest_empty_state_percent": {"Sn 5p": 36, "O 2p": 14, "the rest": 49}}, "ground_state": {"method": "r²SCAN+rVV10", "program": "our DFT code", "energy_above_hull_meV_per_atom": 0, "magnetic_order": "none"}, "notes_on_the_results": {"notes": ["The highest energy at which Cs 5p holds most of the states is −7.80 eV, and the next band begins 0.50 eV above that.", "The rest of the states lies in shells that aren't named, such as most elements' outer s, or in no orbital, as between the atoms. At the conduction-band bottom it is so large that the named shells are a poor description. Most metals' empty p shells aren't projected on, so their neighbours' counts and shares take in part of that weight."]}, "run_times": {"this_property": ["Our DFT code, r²SCAN+rVV10 single point with density of states (28 atoms, 36 k-points, 252-point k-mesh for the density of states): 84 s on 16 vCPUs (AMD EPYC)."]}}